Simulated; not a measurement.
{"formula": "MoCoZn2", "space_group": "P4mm", "property": "altermagnetism and spin splitting", "method": {"name": "r²SCAN", "program": "dft", "known_error": "Its classing of a given order agreed with a second analysis for all 137 antiferromagnets in our tests, so it is as sure as the calculated order and structure."}, "notes": ["In the calculated order, spins are opposed in all of the Co–Co pairs at 2.77 Å and in none at 3.92 Å. The real crystal's pattern can be another.", "The remaining notes are on the crystal's structure and ground state.", "r²SCAN puts the magnetic metals Cr, Fe and Co too low in energy beside many of their compounds, so one that has been made can seem unstable, most of all where that element is among its competing phases.", "r²SCAN can give a metal moments that are too large, or that the real one lacks, and can choose the wrong order."], "values": {"is_altermagnet": false, "largest_spin_moment_within_a_sphere_μB": 1.44}, "structure": {"cell": {"a": 2.772, "c": 6.941}, "sites": [["Mo", "1a", 0, 0, 0], ["Co", "1b", 0.5, 0.5, 0.2371], ["Zn", "1a", 0, 0, 0.4634], ["Zn", "1b", 0.5, 0.5, 0.7196]], "relaxed_in": "r²SCAN", "starting_structure": "a calculated one from the Alexandria database"}, "ground_state": {"method": "r²SCAN", "program": "dft", "energy_above_hull_meV_per_atom": 67, "magnetic_order": "antiferromagnetic"}, "notes_on_the_results": {"notes": ["It isn't an altermagnet, since a translation takes one spin's atoms to the other's, which makes the two spins' bands the same at every k-point. None of the orders that were searched is one."]}}